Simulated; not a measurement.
{"formula": "LiSeBr4", "space_group": "P-1", "property": "band gap", "method": {"name": "HSE06, without phonons or spin–orbit coupling", "program": "dft", "known_error": "We have no test on such magnets, and in our tests on 44 magnetic insulators of 3d metals HSE06 missed the measured gap by 0.7 eV on average."}, "notes": ["Whether the gap is direct is judged in the zone of the magnetic cell, which is twice as large as the crystal's primitive cell and folds its bands.", "The remaining notes are on the crystal's structure and ground state.", "r²SCAN+rVV10 can choose the wrong magnetic order, or give one to a crystal that really has none."], "values": {"band_gap_eV": 0.88, "gap_type": "indirect", "least_direct_gap_eV": 1.12, "sizes_of_the_largest_moments_within_atomic_spheres_μB": {"Se": 0.33}}, "structure": {"cell": {"a": 4.132, "b": 6.536, "c": 6.345, "alpha": 99.73, "beta": 101.35, "gamma": 94.38}, "sites": [["Li", "1a", 0, 0, 0], ["Se", "1e", 0.5, 0.5, 0], ["Br", "2i", 0.1633, 0.3738, 0.2541], ["Br", "2i", 0.4055, 0.1328, 0.7587]], "relaxed_in": "r²SCAN+rVV10", "starting_structure": "a calculated one from the Alexandria database"}, "ground_state": {"method": "r²SCAN+rVV10", "program": "dft", "energy_above_hull_meV_per_atom": 55, "band_gap_eV": 0.17, "magnetic_order": "antiferromagnetic"}, "run_times": {"this_property": ["HSE06 single point with band energies, 2 runs (12 atoms, 24 k-points, spin-polarised): 44 s (bands at 7 k-points) and 67 s (bands at 6 k-points) on 16 vCPUs (Intel Xeon)."]}}